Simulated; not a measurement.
{"material": "amorphous Si₇₂H₂₃N₅ at 2.150 g/cm³", "nominal_atomic_percent": {"H": 23.0, "N": 5.0, "Si": 72.0}, "how_its_cells_were_made": "Learned potentials (NEPs) cooled 6 melts of about 121 atoms (starting temperature 2000 to 2300 K) at 4.5 to 78 K/ps, at the stated density. Of several coolings of each, the amorphous one of lowest energy was annealed by the learned potential PET-MAD. The amorphous ones were 6 from NEP89. VASP, in r²SCAN+rVV10 without spin, then relaxed each glass's atoms at 0 K. Springs hindered gas molecules from forming while it was hot. The density is an input. So fast a quench leaves far more dangling bonds than a real film has, and the composition may really crystallise or unmix.", "cell": "Number 6 of 6. One cell's values scatter about the glass's.", "atoms_in_the_cell": {"H": 28, "N": 6, "Si": 87}, "structure": {"method": "A learned potential's quench, last relaxed in r²SCAN+rVV10 by our DFT code.", "cubic_cell_side_angstrom": 12.544, "positions_angstrom": {"H": [[8.8, 8.29, 11.54], [6.64, 3.95, 3.22], [6.97, 6.72, 8.26], [4.82, 7.72, 7.79], [1.44, 7.44, 0.82], [11.7, 3.49, 6.23], [5.36, 8.32, 3.91], [12.12, 8.06, 11.07], [3.07, 8.23, 6.34], [3.68, 7.05, 3.73], [2.1, 8.59, 3.35], [0.24, 8.97, 4.7], [7.77, 4.97, 1.49], [6.69, 9.64, 9.53], [4.87, 9.57, 7.88], [5.49, 6.41, 1.16], [1.78, 6.35, 2.65], [6.38, 2.5, 5.09], [8.79, 7.73, 9.41], [7.22, 6.77, 2.99], [3.03, 9.7, 1.45], [5.93, 7.22, 5.85], [6.6, 9.44, 7.05], [1.05, 12.05, 5.2], [0.34, 11.19, 11.51], [6.65, 4.94, 10.12], [0.18, 9.08, 12.54], [12.13, 7.28, 1.87]], "N": [[9.23, 7.06, 1.24], [8.26, 3.08, 10.72], [8.69, 5.68, 11.42], [0.38, 9.71, 9.22], [2.48, 5.23, 5.2], [12.43, 6.58, 4.28]], "Si": [[4.88, 4.68, 7.34], [3.9, 10.36, 8.68], [0.31, 6.22, 2.65], [4.24, 0.38, 2.35], [11.34, 0.62, 6.71], [3.18, 9.72, 10.79], [0.44, 3.54, 10.56], [5.03, 10.61, 12.0], [1.19, 10.82, 10.34], [5.82, 3.76, 0.36], [11.79, 10.03, 4.34], [3.06, 2.31, 2.95], [10.1, 0.91, 12.35], [6.56, 0.81, 2.39], [10.14, 6.25, 6.89], [8.37, 6.03, 2.35], [0.46, 0.9, 5.05], [1.05, 2.28, 1.65], [0.24, 10.92, 2.44], [7.8, 10.25, 6.68], [0.67, 9.96, 7.48], [10.24, 11.28, 9.59], [5.45, 0.72, 7.21], [7.46, 4.48, 11.29], [4.03, 11.17, 3.85], [10.15, 11.11, 11.95], [1.19, 4.44, 8.46], [6.05, 7.34, 0.14], [11.81, 0.43, 8.99], [9.53, 3.43, 9.56], [8.21, 12.43, 9.54], [6.27, 1.47, 0.18], [9.79, 9.77, 7.8], [10.78, 6.94, 4.77], [8.08, 1.46, 11.27], [2.4, 11.48, 7.4], [4.94, 12.34, 9.28], [10.16, 5.53, 10.49], [1.48, 6.44, 12.27], [4.4, 2.93, 9.61], [8.34, 11.78, 2.64], [0.96, 6.1, 5.55], [7.98, 10.17, 4.35], [7.05, 2.62, 3.75], [6.08, 2.82, 8.01], [3.9, 5.64, 4.14], [2.55, 2.01, 5.25], [2.75, 4.58, 0.3], [1.67, 7.94, 6.79], [5.5, 6.63, 8.52], [12.02, 4.78, 6.93], [4.16, 4.26, 2.16], [9.55, 5.11, 4.08], [8.37, 10.3, 0.83], [7.63, 12.49, 7.23], [4.91, 6.72, 10.74], [10.08, 0.76, 2.23], [10.15, 7.56, 8.79], [8.41, 3.22, 7.45], [5.84, 9.65, 3.43], [6.19, 9.48, 1.07], [12.3, 8.13, 9.61], [11.17, 3.54, 3.68], [2.75, 4.05, 6.54], [3.7, 0.01, 5.8], [2.75, 7.46, 10.63], [1.59, 0.23, 9.15], [1.52, 6.76, 8.8], [9.83, 8.65, 1.66], [8.34, 7.09, 12.3], [8.24, 5.08, 6.0], [9.86, 8.87, 3.91], [9.32, 2.17, 3.94], [12.36, 0.62, 2.78], [11.65, 9.8, 0.7], [5.92, 5.76, 5.55], [12.06, 5.21, 11.88], [11.2, 2.06, 10.48], [9.2, 1.37, 6.18], [4.33, 0.17, 0.0], [12.15, 4.18, 1.66], [4.38, 4.54, 11.23], [2.35, 9.94, 2.76], [6.56, 10.96, 10.25], [1.9, 2.55, 12.04], [3.26, 1.08, 10.62], [11.33, 10.84, 6.44]]}}, "density": {"method": "It's an input.", "g_per_cm3": 2.15}, "pressure": {"method": "The static pressure at that density, in r²SCAN+rVV10 by our DFT code.", "known_error": "It was within 1.5 GPa of VASP's in 19 films. It depends on the quench, and isn't a prediction of a deposited film's stress.", "gpa": 2.0}, "thermal_conductivity": {"method": "Calculated by the harmonic theory of Allen and Feldman, in r²SCAN+rVV10 without spin, by our plane-wave PAW DFT code. That relaxed the cell's atoms again at its volume, to 0.003 eV/Å, and found its force constants by perturbation theory, at 500 eV and the k-point (¼, ¼, ¼). They were interpolated to 4×4×4 wavevectors. The long-ranged forces of the Born charges are left out in this cell, where the filled and empty levels at that k-point, which may be a defect's, lie within 0.5 eV, and the levels there are smeared by 0.05 eV. A mode's diffusivity sums its couplings to the others by the heat flux, and we gave that sum's delta function a Gaussian's standard deviation of 1.1 meV, which is four spacings of the lower half of the modes. The modes have Bose–Einstein statistics, and the structure is frozen at every temperature. Anharmonicity, the long free paths of sound waves, any electrons' heat and a film's interfaces are left out.", "known_error": "It failed its check, and can read far too low. For 17 films of silicon nitride, silicon and carbon at room temperature, it gave a median 0.7 of the measured value, and 0.4 to 1.0 for eight in ten. It told them apart no better than one constant does. Hydrogenated silicon came out at a third of the measured value, and a bulk diamond-like carbon at under a tenth. Three carbon films read 0.8 to 1.5 at room temperature, and 0.4 to 0.9 at 100 K.", "cautions": ["Some of these results are doubtful; see the notes after them."], "at_300_k_w_per_m_k": 0.57, "along_x_y_and_z_at_300_k_w_per_m_k": [0.606, 0.477, 0.627], "by_temperature_w_per_m_k": {"100 K": 0.347, "150 K": 0.449, "200 K": 0.509, "250 K": 0.546, "300 K": 0.57, "400 K": 0.597, "500 K": 0.611, "600 K": 0.619}, "notes_on_the_results": {"cautions": ["In this cell, halving or doubling the Gaussian changes the value at 100 K by 13%."]}}, "run_times": ["r²SCAN+rVV10 relaxation, perturbation theory and Allen–Feldman sums in our DFT code (121 atoms): 1,833 s on 16 vCPUs (AMD EPYC)."]}